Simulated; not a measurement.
{"material": "Ni(001) on AlN(10−10) (wurtzite structure)", "family": "metal films on covalent crystals", "design": {"metal": "Ni(001)", "substrate": "AlN(10-10)"}, "interface": "Ni(001) on AlN(10−10) (wurtzite structure)", "metal_structure": "fcc", "model": "A clean film on a clean face, at 0 K. It is strained to a common cell with at least six of its atoms to a layer, and never to a smaller one or a multiple of that, even where the two lattices match, so it usually meets the face at many different sites. The work of adhesion is the work to part them, or twice the metal's surface energy if that is less. The contact angle follows from it by the Young–Dupré equation.", "method": "r²SCAN+rVV10 with PAW at 450 eV, in the DFT code. The learned potential PET-MAD searched for the face's reconstruction and the film's placing, and DFT relaxed the lowest that it found, with the ceramic's lower half held and the film's outer layers rigid. There is no dipole correction. Each material's crystal and surface energy, and an insulator's band edges, were calculated once beforehand, and aren't among this design's timed runs.", "check_against_measurements": {"summary": "This method failed its check. The work of adhesion was compared with published wetting, mostly read at second hand. Nearly all is of liquid drops, whose works were divided by 0.78, the median ratio of the liquids' measured tensions to the calculated surface energies. On 27 pairs, changes were 0.65 J/m² off, where 0.45 was allowed and predicting none gives 0.61, and the values were 0.7 J/m² too high on average, perhaps because the measured faces were oxidised. Changes of metal on one crystal were 0.44 off, against 0.70, and changes of crystal 0.92, against 0.36. The angle was not scored, and the height and the barrier are unchecked. Only six of the listed crystals were compared, and no film of Sb, Bi or a compound.", "properties": {}}, "warnings": ["The pair was screened for reactions by a potential with no spin, which can miss this metal's."], "work_of_adhesion_J_per_m2": 2.9, "work_to_part_J_per_m2": 2.9, "work_to_part_before_sides_relax_J_per_m2": 3.55, "work_to_part_by_PET_MAD_J_per_m2": 2.5, "given_back_as_sides_relax_J_per_m2": {"film": 0.2, "ceramic": 0.45}, "contact_angle_degrees": 90, "metal_surface_energy_J_per_m2": 2.91, "ceramic_surface_energy_mean_of_both_faces_J_per_m2": 2.61, "first_layer_above_highest_ceramic_atom_angstrom": 1.93, "first_layer_to_nearest_ceramic_atom": {"Ni–Al": {"least_angstrom": 2.37, "mean_angstrom": 2.57, "film_atoms": 10, "film_atoms_near_the_least": 8, "near_means_within_angstrom": 0.35}, "Ni–N": {"least_angstrom": 1.94, "mean_angstrom": 2.6, "film_atoms": 10, "film_atoms_near_the_least": 5, "near_means_within_angstrom": 0.35}}, "in_the_top_angstrom_of_a_cell_of_the_bare_face": "2 N and 2 Al", "area_angstrom2": 61.7, "film_principal_strains": [0.0144, 0.0127], "angle_as_laid_between_film_shortest_in_plane_bond_and_face_shortest_repeat_degrees": 0.0, "k_mesh": [5, 2, 1], "electron_barrier_with_HSE06_edges_eV": 3.19, "ceramic_HSE06_gap_on_its_mesh_eV": 5.63, "barrier_range_over_the_middle_atoms_eV": 0.47, "barrier_definition": "The bulk's HSE06 conduction edge, lined up on the electrostatic potential at the slab's middle atoms, less the slab's r²SCAN+rVV10 Fermi level. The range is the span of those atoms' line-ups. That span is between single sites of a thin, relaxed slab, and isn't the mean's error. In 173 test designs the innermost atoms alone moved the mean by at most about 0.25 eV.", "bulk_HSE06_and_r2SCAN_edges_seconds_on_16_CPUs": 20, "structure_relaxed_by_PET_MAD": {"cell_angstrom": [[0.0, 4.973, 0.0], [-12.412, 0.0, 0.0], [0.0, 0.0, 26.964]], "elements": ["Al", "Al", "Al", "Al", "N", "N", "N", "N", "Al", "Al", "Al", "Al", "N", "N", "N", "N", "Al", "Al", "Al", "Al", "N", "N", "N", "N", "Al", "Al", "Al", "Al", "N", "N", "N", "N", "Al", "Al", "Al", "Al", "N", "N", "N", "N", "Al", "Al", "Al", "Al", "N", "N", "N", "N", "Al", "Al", "Al", "Al", "N", "N", "N", "N", "Al", "Al", "Al", "Al", "N", "N", "N", "N", "Ni", "Ni", "Ni", "Ni", "Ni", "Ni", "Ni", "Ni", "Ni", "Ni", "Ni", "Ni", "Ni", "Ni", "Ni", "Ni", "Ni", "Ni", "Ni", "Ni", "Ni", "Ni", "Ni", "Ni", "Ni", "Ni", "Ni", "Ni", "Ni", "Ni", "Ni", "Ni", "Ni", "Ni", "Ni", "Ni", "Ni", "Ni", "Ni", "Ni"], "positions_angstrom": [[-9.308, 0.126, 5.695], [-6.206, 0.126, 5.695], [-3.103, 0.126, 5.695], [-12.412, 0.126, 5.695], [-9.309, 1.876, 5.5], [-6.206, 1.876, 5.5], [-3.103, 1.876, 5.5], [0.0, 1.876, 5.5], [-7.757, 2.459, 6.265], [-4.654, 2.459, 6.265], [-1.551, 2.459, 6.265], [-10.86, 2.459, 6.265], [-7.757, 4.358, 6.333], [-4.654, 4.358, 6.333], [-1.551, 4.358, 6.333], [-10.86, 4.358, 6.333], [-7.757, 0.015, 8.169], [-4.654, 0.015, 8.169], [-1.551, 0.015, 8.169], [-10.86, 0.015, 8.169], [-7.757, 1.901, 8.143], [-4.654, 1.901, 8.143], [-1.552, 1.901, 8.143], [-10.86, 1.901, 8.143], [-9.309, 2.483, 9.022], [-6.206, 2.483, 9.022], [-3.103, 2.483, 9.022], [0.0, 2.483, 9.022], [-9.309, 4.38, 9.022], [-6.206, 4.38, 9.022], [-3.103, 4.38, 9.022], [0.0, 4.38, 9.022], [-9.311, 4.975, 10.83], [-6.213, 4.973, 10.831], [-3.096, 4.973, 10.832], [0.001, 4.975, 10.83], [-9.314, 1.897, 10.82], [-6.214, 1.898, 10.824], [-3.093, 1.898, 10.825], [0.006, 1.897, 10.82], [-7.768, 2.49, 11.7], [-4.653, 2.49, 11.69], [-1.539, 2.49, 11.701], [-10.86, 2.49, 11.695], [-7.772, 4.384, 11.742], [-4.654, 4.382, 11.709], [-1.536, 4.384, 11.744], [-10.86, 4.384, 11.747], [-7.774, 4.972, 13.558], [-4.655, 4.969, 13.519], [-1.536, 4.972, 13.56], [-10.861, 4.983, 13.54], [-7.788, 1.876, 13.497], [-4.653, 1.872, 13.484], [-1.518, 1.876, 13.498], [-10.86, 1.877, 13.485], [-9.334, 2.47, 14.403], [-6.218, 2.481, 14.327], [-3.088, 2.481, 14.329], [-12.385, 2.469, 14.406], [-9.336, 4.354, 14.475], [-6.207, 4.346, 14.335], [-3.104, 4.346, 14.337], [0.027, 4.354, 14.481], [-10.874, 4.312, 16.063], [-8.437, 4.281, 16.242], [-5.954, 4.277, 16.232], [-3.372, 4.278, 16.231], [-13.306, 4.28, 16.243], [-10.874, 6.772, 16.387], [-8.374, 6.741, 16.473], [-5.904, 6.735, 16.545], [-3.437, 6.736, 16.542], [-13.377, 6.742, 16.468], [-12.094, 5.473, 18.02], [-9.656, 5.472, 18.02], [-7.167, 5.445, 18.054], [-4.668, 5.43, 18.053], [-2.171, 5.447, 18.053], [-12.096, 3.039, 18.01], [-9.657, 3.041, 18.01], [-7.171, 3.049, 18.04], [-4.67, 3.056, 18.044], [-2.17, 3.048, 18.039], [-10.876, 4.243, 19.731], [-8.394, 4.243, 19.731], [-5.911, 4.243, 19.731], [-3.429, 4.243, 19.731], [-13.358, 4.243, 19.731], [-10.876, 6.73, 19.731], [-8.394, 6.73, 19.731], [-5.911, 6.73, 19.731], [-3.429, 6.73, 19.731], [-13.358, 6.73, 19.731], [-12.117, 5.487, 21.464], [-9.635, 5.487, 21.464], [-7.152, 5.487, 21.464], [-4.67, 5.487, 21.464], [-2.188, 5.487, 21.464], [-12.117, 3.0, 21.464], [-9.635, 3.0, 21.464], [-7.152, 3.0, 21.464], [-4.67, 3.0, 21.464], [-2.188, 3.0, 21.464]]}, "structure_relaxed_by_DFT": {"cell_angstrom": [[0.0, 4.973, 0.0], [-12.412, 0.0, 0.0], [0.0, 0.0, 26.964]], "elements": ["Al", "Al", "Al", "Al", "N", "N", "N", "N", "Al", "Al", "Al", "Al", "N", "N", "N", "N", "Al", "Al", "Al", "Al", "N", "N", "N", "N", "Al", "Al", "Al", "Al", "N", "N", "N", "N", "Al", "Al", "Al", "Al", "N", "N", "N", "N", "Al", "Al", "Al", "Al", "N", "N", "N", "N", "Al", "Al", "Al", "Al", "N", "N", "N", "N", "Al", "Al", "Al", "Al", "N", "N", "N", "N", "Ni", "Ni", "Ni", "Ni", "Ni", "Ni", "Ni", "Ni", "Ni", "Ni", "Ni", "Ni", "Ni", "Ni", "Ni", "Ni", "Ni", "Ni", "Ni", "Ni", "Ni", "Ni", "Ni", "Ni", "Ni", "Ni", "Ni", "Ni", "Ni", "Ni", "Ni", "Ni", "Ni", "Ni", "Ni", "Ni", "Ni", "Ni", "Ni", "Ni"], "positions_angstrom": [[-9.308, 0.126, 5.695], [-6.206, 0.126, 5.695], [-3.103, 0.126, 5.695], [-12.412, 0.126, 5.695], [-9.309, 1.876, 5.5], [-6.206, 1.876, 5.5], [-3.103, 1.876, 5.5], [0.0, 1.876, 5.5], [-7.757, 2.459, 6.265], [-4.654, 2.459, 6.265], [-1.551, 2.459, 6.265], [-10.86, 2.459, 6.265], [-7.757, 4.358, 6.333], [-4.654, 4.358, 6.333], [-1.551, 4.358, 6.333], [-10.86, 4.358, 6.333], [-7.757, 0.015, 8.169], [-4.654, 0.015, 8.169], [-1.551, 0.015, 8.169], [-10.86, 0.015, 8.169], [-7.757, 1.901, 8.143], [-4.654, 1.901, 8.143], [-1.552, 1.901, 8.143], [-10.86, 1.901, 8.143], [-9.309, 2.483, 9.022], [-6.206, 2.483, 9.022], [-3.103, 2.483, 9.022], [0.0, 2.483, 9.022], [-9.309, 4.38, 9.022], [-6.206, 4.38, 9.022], [-3.103, 4.38, 9.022], [0.0, 4.38, 9.022], [-9.31, 4.973, 10.826], [-6.211, 4.97, 10.832], [-3.098, 4.97, 10.832], [-0.0, 4.973, 10.826], [-9.314, 1.895, 10.819], [-6.214, 1.895, 10.822], [-3.096, 1.895, 10.822], [0.004, 1.895, 10.819], [-7.766, 2.485, 11.704], [-4.655, 2.485, 11.694], [-1.544, 2.485, 11.704], [-10.861, 2.486, 11.697], [-7.771, 4.379, 11.73], [-4.655, 4.378, 11.706], [-1.539, 4.379, 11.731], [-10.861, 4.379, 11.728], [-7.778, 4.96, 13.548], [-4.655, 4.958, 13.523], [-1.532, 4.96, 13.549], [-10.861, 4.97, 13.523], [-7.784, 1.868, 13.492], [-4.655, 1.865, 13.473], [-1.526, 1.868, 13.493], [-10.862, 1.87, 13.484], [-9.33, 2.469, 14.396], [-6.216, 2.47, 14.336], [-3.094, 2.47, 14.338], [-12.394, 2.469, 14.398], [-9.339, 4.342, 14.441], [-6.213, 4.332, 14.326], [-3.097, 4.332, 14.327], [0.029, 4.342, 14.445], [-10.872, 4.311, 16.097], [-8.416, 4.291, 16.279], [-5.958, 4.3, 16.247], [-3.369, 4.3, 16.247], [-13.326, 4.291, 16.277], [-10.869, 6.789, 16.444], [-8.369, 6.767, 16.517], [-5.902, 6.759, 16.581], [-3.427, 6.759, 16.58], [-13.371, 6.767, 16.515], [-12.089, 5.496, 18.052], [-9.652, 5.495, 18.052], [-7.162, 5.471, 18.091], [-4.664, 5.454, 18.083], [-2.167, 5.472, 18.09], [-12.092, 3.062, 18.049], [-9.649, 3.062, 18.049], [-7.161, 3.075, 18.082], [-4.664, 3.087, 18.073], [-2.168, 3.075, 18.081], [-10.87, 4.273, 19.793], [-8.388, 4.273, 19.793], [-5.906, 4.273, 19.793], [-3.423, 4.273, 19.793], [-13.353, 4.273, 19.793], [-10.87, 6.759, 19.793], [-8.388, 6.759, 19.793], [-5.906, 6.759, 19.793], [-3.423, 6.759, 19.793], [-13.353, 6.759, 19.793], [-12.112, 5.516, 21.526], [-9.629, 5.516, 21.526], [-7.147, 5.516, 21.526], [-4.664, 5.516, 21.526], [-2.182, 5.516, 21.526], [-12.112, 3.03, 21.526], [-9.629, 3.03, 21.526], [-7.147, 3.03, 21.526], [-4.664, 3.03, 21.526], [-2.182, 3.03, 21.526]]}, "run_times": ["search of a film's placings with PET-MAD (104 atoms): 46 s on 16 vCPUs (Intel Xeon).", "r²SCAN+rVV10 relaxation of a slab (104 atoms): 361 s on 60 vCPUs (Intel Xeon).", "r²SCAN+rVV10 relaxation of a slab, 4 runs (40 to 64 atoms): 36 to 874 s each on 16 vCPUs (AMD EPYC, Intel Xeon).", "r²SCAN+rVV10 levels of a slab (104 atoms): 109 s on 60 vCPUs (Intel Xeon)."]}